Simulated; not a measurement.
{"formula": "Mg3RuPd2In3", "space_group": "P-62m", "property": "electric field gradients and quadrupole couplings", "method": {"name": "r²SCAN", "program": "our DFT code", "known_error": "In our tests on 74 crystals, 83 quadrupole couplings of various elements lay typically 10% from the measured ones, and within 25% four times in five, though small ones can be far off."}, "notes": ["The gradients are for atoms at rest. Vzz is the tensor's principal value of largest size. A coupling is the size of eQVzz/h, for the isotope's tabulated quadrupole moment Q (Stone, IAEA, INDC(NDS)-0833, 2021).", "Spin–orbit coupling is left out, which can move the gradients at and beside In. In our tests it moved some heavy elements' by next to nothing, and Bi's in Bi₂Se₃ by over half.", "The gradient at Pd is what is left of large parts that cancel. In our repeats of gradients over 0.3 × 10²¹ V/m² that passed our other checks, our DFT code's and VASP's sizes differed by over a quarter at 3 of 36 sites of Pd and 12 of 55 of Pt."], "caution": "Some of these results are doubtful; see the notes after them.", "structure": {"cell": {"a": 7.643, "c": 3.292}, "sites": [["Mg", "3f", 0.3854, 0, 0], ["Ru", "1a", 0, 0, 0], ["Pd", "2d", "1/3", "2/3", 0.5], ["In", "3g", 0.7189, 0, 0.5]], "relaxed_in": "r²SCAN", "starting_structure": "a calculated one from the Alexandria database"}, "values": {"sites": {"Mg": {"Vzz_1e21_V_per_m2": 0.33, "asymmetry": 0.14, "isotope": "25Mg", "quadrupole_coupling_size_MHz": 1.61, "highest_NQR_line_MHz": 0.481}, "Ru": {"Vzz_1e21_V_per_m2": 0.68, "asymmetry": 0.0, "isotope": "101Ru", "quadrupole_coupling_size_MHz": 7.52, "highest_NQR_line_MHz": 2.26}, "Pd": {"Vzz_1e21_V_per_m2": 0.64, "asymmetry": 0.0, "isotope": "105Pd", "quadrupole_coupling_size_MHz": 10.1, "highest_NQR_line_MHz": 3.04}, "In": {"Vzz_1e21_V_per_m2": -12.6, "asymmetry": 0.04, "Vzz_axis": "at right angles to c", "isotope": "115In", "quadrupole_coupling_size_MHz": 234, "highest_NQR_line_MHz": 39.1}}}, "ground_state": {"method": "r²SCAN", "program": "our DFT code", "energy_above_hull_meV_per_atom": 64, "magnetic_order": "none"}, "notes_on_the_results": {"notes": ["Among the atoms of In, Vzz lies along 3 different directions.", "By Löwdin's projections, In's p orbital along the axis of Vzz holds 0.95 electrons, and the two across it 0.83 each on average. These counts move charge from anions to cations, so they compare only between sites with like neighbours, and to about 0.03 electron. In our tests an imbalance of under 0.2 electron followed the gradient poorly.", "At Mg, Ru and Pd, a coarser mesh of k-points may change the gradient by up to a quarter, or by 0.04 × 10²¹ V/m² where it is small."]}, "run_times": {"this_property": ["Our DFT code, r²SCAN single point with electric field gradients (9 atoms, 3,025 k-points): 24 s on 16 vCPUs (AMD EPYC).", "Our DFT code, r²SCAN single point with electric field gradients (9 atoms, 1,539 k-points): 40 s on 4 vCPUs (Intel Xeon).", "Our DFT code, r²SCAN single point (9 atoms, 735 k-points): 38 s on 4 vCPUs (Intel Xeon).", "Together these used 12 vCPU-minutes."]}}